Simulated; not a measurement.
{"formula": "Y5Cu2", "space_group": "C2/c", "property": "relaxed structure and formation energy", "method": {"name": "r²SCAN", "program": "dft", "known_error": "On alloys and other crystals with few anions or none in our tests, it missed measured formation enthalpies by 0.05 eV per atom and volumes by 1.5% on average. Its competing phases and elements may have used any of our builds. Put on one zero, their energies agreed within 0.13 meV per atom in nine of ten, but about one magnetic run in fifty ended in another state."}, "notes": ["A learned potential took the relaxation's first steps, and DFT finished it. No distortion of lower symmetry was looked for, except any that an order of spins or orbitals brings, so the crystal may be unstable against one.", "The hull is built from a list of measured and predicted phases of these elements, in the same method. Most of those were relaxed by a learned potential and then loosely by DFT, which in a few left the potential's cell as it was.", "In our tests the cohesive energies of 22 transition metals missed by 0.4 eV per atom on average, and a compound carries its elements' errors in proportion.", "The states at the Fermi level are averaged over about 0.1 eV.", "A label such as Y1 counts that element's sites, in the structure's order.", "The formation energy is relative to hcp Y (ferromagnetic in r²SCAN, unlike the real metal; the moments lower that metal by about 40 meV per Y atom) and fcc Cu.", "Our list of phases has no other structure of this formula, so none was compared."], "structure": {"cell": {"a": 16.574, "b": 6.582, "c": 6.879, "beta": 95.96}, "sites": [["Y", "4e", 0, 0.0563, 0.25], ["Y", "8f", 0.0948, 0.3892, 0.9396], ["Y", "8f", 0.2184, 0.0589, 0.3031], ["Cu", "8f", 0.1092, 0.2066, 0.5587]], "relaxed_in": "r²SCAN", "before_relaxation": {"source": "a calculated one from the Alexandria database", "space_group": "C2/c", "cell": {"a": 16.549, "b": 6.604, "c": 6.893, "beta": 95.93}, "sites": [["Y", "4e", 0, 0.0583, 0.25], ["Y", "8f", 0.095, 0.3882, 0.9396], ["Y", "8f", 0.2192, 0.0631, 0.2999], ["Cu", "8f", 0.1096, 0.2061, 0.5604]]}}, "values": {"formation_energy_eV_per_atom": -0.12, "energy_above_hull_meV_per_atom": 18, "cohesive_energy_eV_per_atom": 4.18, "band_gap_eV": 0.0, "states_at_fermi_level_per_eV_per_atom": 0.85, "unenhanced_sommerfeld_coefficient_mJ_per_K2_per_mol_of_atoms": 2.02, "density_g_per_cm3": 5.09, "volume_Å3_per_atom": 26.66, "magnetic_order": "none", "dimensions_of_bonding": 3, "is_polar": false, "nearest_neighbours_Å": {"Y–Cu": 2.79}, "neighbours": {"Y1": "4 Cu (2 at 2.82 and 2 at 2.91 Å) and 8 Y at 3.51 to 3.60 Å", "Y2": "3 Cu (1 at 2.79, 1 at 2.91 and 1 at 3.59 Å, the nearest two 130° apart) and 10 Y at 3.51 to 3.87 Å", "Y3": "3 Cu (1 at 2.82, 1 at 2.92 and 1 at 3.30 Å, the nearest two 100° apart) and 10 Y at 3.53 to 3.77 Å", "Cu": "8 Y (6 at 2.79 to 2.92 and 2 at 3.30 to 3.59 Å)"}, "lowest_mixture_of_other_formulas": [{"formula": "YCu", "space_group": "Pnma", "share_of_atoms": 0.571, "formation_energy_eV_per_atom": -0.242, "structure_is_from": "the Materials Project"}, {"formula": "Y", "share_of_atoms": 0.429}], "energy_above_that_mixture_meV_per_atom": 18}, "notes_on_the_results": {"notes": ["The relaxed crystal is itself among the listed phases, one from Alexandria.", "No lower state came from starting with parallel or opposed spins."]}, "run_times": {"relaxation_and_ground_state": ["The learned potential PET-MAD, first guess at the structure, which DFT may not use (14 atoms): 10 s on 4 vCPUs (Intel Xeon).", "r²SCAN single point, 2 runs (14 atoms): 21 s (100 k-points, light settings) and 92 s (30 k-points, spin-polarised) on 4 vCPUs (AMD EPYC).", "r²SCAN single point, 15 runs (14 atoms): from 17 s (240 k-points) to 33 s (100 k-points, spin-polarised, light settings) on 16 vCPUs, summing to 6.0 min.", "r²SCAN relaxation (14 atoms, 120 k-points, 5 steps): 19 s on 16 vCPUs (AMD EPYC).", "r²SCAN single point with band energies (14 atoms, 120 k-points, bands at 180 k-points): 19 s on 16 vCPUs (AMD EPYC).", "Together these used 1.9 vCPU-hours."]}}